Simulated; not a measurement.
{"formula": "HfZrSeS5", "space_group": "Pm", "property": "band gap under pressure", "method": {"name": "r²SCAN+rVV10, from cells of slightly less and more volume with the shape and atoms relaxed, at 0 K", "program": "dft", "known_error": "In our tests of r²SCAN on nine mostly stiff crystals without moments, the gap's dE/d ln V was on average 1.0 eV from the measured one and its dE/dP 7 meV per GPa, though a soft crystal's error per GPa can be many times that."}, "notes": ["Its molecules, chains or layers are only weakly bound to one another, so the modulus, and any slope per GPa, is rough.", "The slopes leave out spin–orbit coupling, which can change them.", "The remaining notes are on the crystal's structure and ground state.", "The gap in r²SCAN+rVV10 is typically 20 to 30% too narrow, by our tests."], "caution": "Some of these results are doubtful; see the notes after them.", "structure": {"cell": {"a": 5.131, "b": 3.636, "c": 9.22, "beta": 97.88}, "sites": [["Hf", "1a", 0, 0, 0], ["Zr", "1b", 0.4267, 0.5, 0.6975], ["Se", "1a", 0.1695, 0, 0.504], ["S", "1a", 0.4755, 0, 0.9024], ["S", "1a", 0.6064, 0, 0.5358], ["S", "1b", 0.246, 0.5, 0.1679], ["S", "1b", 0.8415, 0.5, 0.171], ["S", "1b", 0.9516, 0.5, 0.7989]], "relaxed_in": "r²SCAN+rVV10", "starting_structure": "a calculated one, made by putting other elements into a structure from the Materials Project or the Crystallography Open Database and relaxing it with the learned potential PET-OMat"}, "values": {"gap_slope_with_pressure_meV_per_GPa": null, "gap_slope_with_log_volume_eV": null, "least_direct_gap_slope_with_log_volume_eV": 0.82, "hydrostatic_bulk_modulus_GPa": 36.6}, "ground_state": {"method": "r²SCAN+rVV10", "program": "dft", "energy_above_hull_meV_per_atom": 10, "band_gap_eV": 1.27, "band_gap_with_spin_orbit_eV": 1.25, "magnetic_order": "none"}, "notes_on_the_results": {"notes": ["With 2% less and more volume (steps of 0.02 in ln V), and the shape and atoms relaxed, the pressure changes by +0.82 and −0.65 GPa, which is a bulk modulus of 36.6 GPa. Each 1% of volume changes a by 0.22%, b by 0.13% and c by 0.67%, and the angles too.", "The r²SCAN+rVV10 gap changes by −73 meV when squeezed and by +23 meV when stretched. Those make no single slope, as the bottom of the conduction bands moves to another k-point when stretched. The squeezed side alone gives a dE/d ln V of 3.67 eV and the stretched side 1.15, and neither counts as a result.", "The least direct gap changes by −14 meV when squeezed and by +19 meV when stretched, so its dE/d ln V is 0.82 eV and its dE/dP is −22.3 meV per GPa.", "A slope of under 1 eV in the volume is within the method's error, so even its sign is unsure.", "The remaining notes are on the crystal's structure and ground state.", "The crystal's relaxation moved far from the starting structure."]}, "run_times": {"this_property": ["r²SCAN+rVV10 relaxation in a fixed cell, 9 runs (8 atoms, 224 k-points): from 13 s (3 steps) to 29 s (5 steps) on 16 vCPUs (AMD EPYC), summing to 3.4 min.", "r²SCAN+rVV10 single point with band energies, 3 runs (8 atoms, 60 k-points, bands at 58 k-points): 17 s each on 4 vCPUs (AMD EPYC), summing to 51 s.", "Together these used 57 vCPU-minutes."]}}